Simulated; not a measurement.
{"formula": "Na2Cu2ZrS4", "space_group": "C2/m", "property": "relaxed structure and formation energy", "method": {"name": "r²SCAN", "program": "dft", "known_error": "On compounds other than oxides and halides in our tests, it missed measured formation enthalpies by 0.06 eV per atom and volumes by 1.6% on average. Its competing phases and elements may have used any of our builds. Put on one zero, their energies agreed within 0.13 meV per atom in nine of ten, but about one magnetic run in fifty ended in another state."}, "notes": ["A learned potential took the relaxation's first steps, and DFT finished it. No distortion of lower symmetry was looked for, except any that an order of spins or orbitals brings, so the crystal may be unstable against one.", "The hull is built from a list of measured and predicted phases of these elements, in the same method. Most of those were relaxed by a learned potential and then loosely by DFT, which in a few left the potential's cell as it was.", "In our tests the cohesive energies of 22 transition metals missed by 0.4 eV per atom on average, and a compound carries its elements' errors in proportion.", "A label such as S1 counts that element's sites, in the structure's order.", "The formation energy is relative to bcc Na, fcc Cu, ω-Zr (lower in r²SCAN than its usual form) and orthorhombic S₈.", "Our list of phases has no other structure of this formula, so none was compared.", "r²SCAN puts Cu's and Ag's filled d levels too high, so such a compound's gap is typically 0.6 to 1.1 eV too narrow, and can close."], "caution": "Some of these results are doubtful; see the notes after them.", "values": {"formation_energy_eV_per_atom": -1.225, "energy_above_hull_meV_per_atom": 1, "cohesive_energy_eV_per_atom": 4.27, "band_gap_eV": 0.11, "gap_is_direct": true, "least_direct_gap_eV": 0.11, "density_g_per_cm3": 3.91, "volume_Å3_per_atom": 18.5, "magnetic_order": "none", "dimensions_of_bonding": 3, "is_polar": false, "nearest_neighbours_Å": {"Cu–S": 2.27, "Zr–S": 2.6, "Na–S": 2.86}, "neighbours": {"Na": "7 S at 2.86 to 3.19 Å", "Cu": "4 S (1 at 2.27, 2 at 2.34 and 1 at 2.43 Å), 2 Cu at 2.63 Å and 2 Zr at 3.11 Å [CuS₄ tetrahedron, angles 106 to 113°]", "Zr": "6 S (4 at 2.60 and 2 at 2.61 Å) and 4 Cu at 3.11 Å [ZrS₆ octahedron]", "S1": "3 Cu (2 at 2.34 and 1 at 2.43 Å), 1 Zr at 2.61 Å and 3 Na (2 at 2.86 and 1 at 3.00 Å)", "S2": "1 Cu at 2.27 Å, 2 Zr at 2.60 Å and 4 Na (2 at 3.01 and 2 at 3.19 Å)"}, "shortest_distances_of_other_pairs_Å": {"Na–Cu": 3.22, "Na–Na": 3.54, "Na–Zr": 3.67, "Zr–Zr": 3.73}, "lowest_mixture_of_other_formulas": [{"formula": "Na2ZrS3", "space_group": "C2/m", "share_of_atoms": 0.444, "formation_energy_eV_per_atom": -1.718, "structure_is_from": "the Materials Project"}, {"formula": "NaCu5S3", "space_group": "P6_322", "share_of_atoms": 0.333, "formation_energy_eV_per_atom": -0.446, "structure_is_from": "our own calculations"}, {"formula": "NaCuZrS3", "space_group": "Cmcm", "share_of_atoms": 0.222, "formation_energy_eV_per_atom": -1.412, "structure_is_from": "the Materials Project"}], "energy_above_that_mixture_meV_per_atom": 1}, "structure": {"cell": {"a": 13.676, "b": 3.728, "c": 7.068, "beta": 112.45}, "sites": [["Na", "4i", 0.138, 0, 0.5591], ["Cu", "4i", 0.32, 0, 0.0116], ["Zr", "2a", 0, 0, 0], ["S", "4i", 0.2045, 0, 0.2008], ["S", "4i", 0.4891, 0, 0.2469]], "relaxed_in": "r²SCAN", "before_relaxation": {"source": "a calculated one from the Materials Project", "space_group": "C2/m", "cell": {"a": 13.745, "b": 3.74, "c": 7.089, "beta": 112.33}, "sites": [["Na", "4i", 0.1385, 0, 0.5596], ["Cu", "4i", 0.3213, 0, 0.0136], ["Zr", "2a", 0, 0, 0], ["S", "4i", 0.2042, 0, 0.2012], ["S", "4i", 0.4901, 0, 0.2488]]}}, "notes_on_the_results": {"notes": ["With a gap as narrow as this crystal's, r²SCAN can put the wrong valley lowest, as it does in Ge.", "Through its 7 S, Na shares faces with 3 Na and 1 Zr, edges with 4 Na, 3 Cu and 1 Zr, and corners with 7 Cu and 6 Zr. Through its 4 S, Cu shares edges with 3 Na, 2 Cu and 2 Zr, and corners with 7 Na, 2 Cu (Cu–S–Cu 106°) and 1 Zr. Through its 6 S, Zr shares faces with 2 Na, edges with 2 Na, 4 Cu and 2 Zr, and corners with 12 Na and 2 Cu.", "The relaxed crystal is itself among the listed phases, one from the Materials Project, and the Materials Project or the COD lists a sample in its space group.", "No moments survive from a start with parallel spins.", "The band gap is direct, at Γ."]}, "run_times": {"relaxation_and_ground_state": ["r²SCAN single point, 5 runs (9 atoms): from 5 s (80 k-points, light settings) to 10 s (288 k-points) on 4 vCPUs (AMD EPYC), summing to 35 s.", "r²SCAN relaxation (9 atoms, 108 k-points, 5 steps): 5 s on 16 vCPUs (AMD EPYC).", "r²SCAN single point with band energies (9 atoms, 144 k-points, bands at 214 k-points): 10 s on 16 vCPUs (AMD EPYC).", "r²SCAN single point with band energies (9 atoms, 144 k-points, bands at 11 k-points): 6 s on 4 vCPUs (AMD EPYC).", "Together these used 6.7 vCPU-minutes."]}}